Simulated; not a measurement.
{"material": "ZrIr₃ on 6H-SiC(000-1)", "family": "contacts to silicon carbide", "design": {"semiconductor": "6H-SiC", "face": "(000-1)", "contact": "ZrIr3"}, "name": "ZrIr₃ on 6H-SiC(000-1)", "semiconductor": "6H-SiC", "semiconductor_face": "(000-1)", "contact": "ZrIr3", "contact_structure": "relaxed from COD 1523584", "contact_space_group": "Pm-3m", "spin": "none, so any magnetic order is left out", "terminating_element": null, "segregated_element": null, "method": "Periodic cells of alternating semiconductor and contact, each with two interfaces and its own orientation of the contact, which takes the strain. The learned potential PET-MAD chose each cell's endings and arrangement. Our DFT code then relaxed all but the semiconductor's middle in r²SCAN (PAW, 480 eV). A barrier joins r²SCAN's Fermi level to the bulk's HSE06 band edges through the electrostatic potential in that middle, with spin–orbit coupling in the valence edge. It is the named face's, and the interface energy is the mean of that face's and the opposite one's. The interface energy is against the bulk semiconductor and the strained contact, whose strain energy is the learned potential's, at the chemical potentials given, which are in the middle of any range that is left free, and against the pure element for any added atoms. That with no reservoir has each cell at the potentials that favour it least, of those that the two crystals allow. A relaxation has settled once its forces are under 0.12 eV/Å and the next step promises under 0.03 eV, or once they are under 0.35 eV/Å and two steps have gained under 0.03 eV.", "check_against_measurements": {"summary": "This method failed its comparison with measurements on such contacts. Against 8 published barriers of cleanly laid or reacted contacts on bare 6H-SiC, it was 0.39 eV off (root mean square), and 0.18 eV too high on average. Seven more, on oxygen-covered 3C-SiC, were 0.71 eV too low. Over all 15, the difference between two contacts was 0.51 eV off, which is worse than the 0.41 eV of predicting none, and had the right sign in only 12 of 23 pairs that differ by 0.2 eV or more. Most compounds, and interface energies, are unchecked. The calculated gaps are 0.11 to 0.14 eV under the measured ones in Hara's thesis (Kyoto University). So these values are this method's, and aren't known to be a real contact's.", "properties": {}}, "notes": ["on this polar face the barrier is rough, as the potential's slope in the semiconductor's middle is followed in a straight line to the face", "every interface is clean and at 0 K; the search lets the outer 3 to 4 Å of each crystal mix, which for a reactive metal can take up most or all of the contact, as that may be only 11 Å thick", "the search is short and can miss the lowest arrangement, and the barriers have no image lowering or band bending", "the k-mesh is shifted to leave out the zone's centre, so states at a band's very edge aren't sampled; a negative barrier means that the Fermi level lies in the band, and its size is rough", "VASP supplied the band edges' small steps from the k-mesh to the true extrema, and the spin–orbit shift", "the search could add or remove outer atoms, so the element that meets the contact needn't be the one that usually ends this face"], "electron_barrier_eV": 0.98, "hole_barrier_eV": 1.93, "hse06_band_gap_eV": 2.91, "interface_energy_J_per_m2": 1.29, "interface_energy_with_no_reservoir_J_per_m2": 1.87, "values_are": "means over the cells", "cells_without_a_result": 0, "barrier_standard_error_eV": 0.49, "barrier_standard_error_is": "from these cells' scatter", "chemical_potentials_against_the_elements_eV": {"Si": -0.36, "C": -0.36, "Zr": -1.61, "Ir": -0.54}, "cells": [{"contact_face": "(100)", "contact_strains_percent": [-1.0, -4.7], "area_angstrom2": 73.8, "formula": "C72Ir59Si82Zr20", "electron_barrier_eV": 0.49, "hole_barrier_eV": 2.42, "interface_energy_J_per_m2": 1.06, "rough_electron_barrier_at_the_opposite_face_eV": 1.07, "k_mesh": [6, 2, 1], "largest_force_eV_per_angstrom": 0.108, "relaxation_settled": true, "thickest_mixed_layer_angstrom": 0.9, "contact_atoms": 79, "contact_atoms_over_3.6_angstrom_from_the_semiconductors": 50, "structure_from_the_learned_potential": {"lattice_angstrom": [[4.615, 2.664, 0.0], [-9.23, 10.658, 0.0], [-1.941, 4.816, 38.127]], "species": ["Ir", "Ir", "Ir", "Ir", "Ir", "Ir", "Ir", "Ir", "Ir", "Ir", "Si", "Ir", "Zr", "Zr", "Zr", "Zr", "Ir", "Zr", "Ir", "Ir", "Si", "Si", "Si", "Si", "Si", "Si", "Si", "Si", "Si", "C", "C", "C", "C", "C", "C", "C", "C", "C", "Si", "Si", "Si", "Si", "Si", "Si", "Si", "Si", "Si", "C", "C", "C", "C", "C", "C", "C", "C", "C", "Si", "Si", "Si", "Si", "Si", "Si", "Si", "Si", "Si", "C", "C", "C", "C", "C", "C", "C", "C", "C", "Si", "Si", "Si", "Si", "Si", "Si", "Si", "Si", "Si", "C", "C", "C", "C", "C", "C", "C", "C", "C", "Si", "Si", "Si", "Si", "Si", "Si", "Si", "Si", "Si", "C", "C", "C", "C", "C", "C", "C", "C", "C", "Si", "Si", "Si", "Si", "Si", "Si", "Si", "Si", "Si", "C", "C", "C", "C", "C", "C", "C", "C", "C", "Si", "Si", "Si", "Si", "Si", "Si", "Si", "Si", "Si", "C", "C", "C", "C", "C", "C", "C", "C", "C", "Si", "Si", "Si", "Si", "Si", "Si", "Si", "Si", "Si", "C", "C", "C", "C", "C", "C", "C", "C", "C", "Si", "Si", "Si", "Si", "Si", "Si", "Si", "Si", "Si", "Ir", "Ir", "Ir", "Ir", "Ir", "Ir", "Ir", "Ir", "Ir", "Ir", "Ir", "Ir", "Zr", "Zr", "Ir", "Ir", "Zr", "Zr", "Zr", "Ir", "Ir", "Ir", "Ir", "Ir", "Ir", "Ir", "Ir", "Ir", "Ir", "Ir", "Zr", "Zr", "Zr", "Zr", "Zr", "Ir", "Ir", "Ir", "Ir", "Ir", "Ir", "Ir", "Ir", "Ir", "Ir", "Ir", "Ir", "Ir", "Ir", "Ir", "Zr", "Zr", "Zr", "Zr", "Zr", "Ir", "Ir", "Ir", "Ir", "Ir"], "cartesian_positions_angstrom": [[-0.031, 6.669, -14.722], [-2.372, 5.321, -14.725], [-5.076, 10.1, -14.701], [-7.43, 8.736, -14.701], [1.346, 4.256, -14.7], [-0.994, 2.9, -14.684], [-3.722, 7.739, -14.668], [-1.398, 9.074, -14.665], [2.731, 1.907, -14.653], [0.359, 0.535, -14.63], [-7.003, 10.644, -13.298], [-0.573, 4.774, -12.792], [-1.81, 7.15, -12.772], [0.856, 2.501, -12.765], [-5.6, 8.332, -12.714], [-2.883, 3.449, -12.68], [-3.227, 9.577, -12.653], [-4.65, 11.88, -12.651], [-4.154, 5.9, -12.642], [3.229, 3.688, -12.496], [-1.361, 4.519, -10.527], [-4.476, 9.756, -10.473], [0.026, 7.21, -10.472], [-7.609, 9.831, -10.462], [1.622, 4.357, -10.414], [3.025, 1.938, -10.403], [-1.661, 9.621, -10.393], [-3.251, 7.032, -10.367], [-0.158, 1.694, -10.318], [-3.017, 3.562, -9.947], [-4.61, 11.595, -9.926], [-6.109, 8.849, -9.915], [-1.551, 6.271, -9.851], [1.527, 0.922, -9.822], [0.042, 3.51, -9.776], [-3.131, 8.803, -9.633], [-4.711, 6.199, -9.62], [3.041, 3.548, -9.508], [-3.053, 3.563, -7.959], [-4.607, 11.568, -7.942], [-6.134, 8.868, -7.937], [-1.542, 6.239, -7.919], [1.538, 0.901, -7.887], [0.013, 3.546, -7.876], [-3.092, 8.856, -7.796], [-4.646, 6.209, -7.788], [3.066, 3.554, -7.714], [-6.14, 10.657, -7.323], [0.014, 5.343, -7.313], [-3.077, 10.673, -7.298], [-3.066, 5.324, -7.282], [-9.206, 10.648, -7.238], [-1.54, 2.696, -7.234], [-4.641, 7.993, -7.211], [1.521, 2.648, -7.197], [-1.555, 7.974, -7.197], [-6.146, 10.658, -5.378], [-4.628, 7.998, -5.33], [-3.075, 10.669, -5.369], [-3.067, 5.323, -5.366], [-1.541, 7.982, -5.325], [-1.542, 2.685, -5.342], [0.008, 5.338, -5.379], [0.015, -0.01, -5.342], [1.529, 2.658, -5.322], [1.548, 0.879, -4.719], [-6.161, 8.891, -4.724], [-4.614, 11.539, -4.729], [-4.609, 6.214, -4.72], [-3.08, 8.89, -4.722], [1.534, 6.221, -4.721], [-1.534, 6.206, -4.721], [3.083, 3.556, -4.725], [-0.001, 3.564, -4.719], [1.538, 0.888, -2.831], [-6.153, 8.882, -2.831], [-4.615, 11.546, -2.831], [-4.615, 6.217, -2.831], [-3.077, 8.882, -2.831], [1.538, 6.217, -2.831], [-1.538, 6.217, -2.831], [3.077, 3.553, -2.831], [0.0, 3.553, -2.831], [0.0, 1.776, -2.204], [-7.692, 9.77, -2.204], [-6.153, 12.434, -2.204], [-1.538, 9.77, -2.204], [-4.615, 9.77, -2.204], [0.0, 7.105, -2.204], [-3.077, 7.105, -2.204], [1.538, 4.441, -2.204], [-1.538, 4.441, -2.204], [0.0, 1.776, -0.317], [-7.692, 9.77, -0.317], [-6.153, 12.434, -0.317], [-1.538, 9.77, -0.317], [-4.615, 9.77, -0.317], [0.0, 7.105, -0.317], [-3.077, 7.105, -0.317], [1.538, 4.441, -0.317], [-1.538, 4.441, -0.317], [-6.153, 10.658, 0.307], [-4.615, 7.993, 0.307], [-3.077, 10.658, 0.307], [-3.077, 5.329, 0.307], [-1.538, 7.993, 0.307], [-1.538, 2.664, 0.307], [0.0, 5.329, 0.307], [0.0, 0.0, 0.307], [1.538, 2.664, 0.307], [-6.153, 10.658, 2.2], [-4.615, 7.993, 2.2], [-3.077, 10.658, 2.2], [-3.077, 5.329, 2.2], [-1.538, 7.993, 2.2], [-1.538, 2.664, 2.2], [0.0, 5.329, 2.2], [0.0, 0.0, 2.2], [1.538, 2.664, 2.2], [0.0, 1.776, 2.831], [-7.692, 9.77, 2.831], [-6.153, 12.434, 2.831], [-1.538, 9.77, 2.831], [-4.615, 9.77, 2.831], [0.0, 7.105, 2.831], [-3.077, 7.105, 2.831], [1.538, 4.441, 2.831], [-1.538, 4.441, 2.831], [0.004, 1.767, 4.705], [-7.696, 9.765, 4.722], [-6.146, 12.433, 4.735], [-1.543, 9.775, 4.705], [-4.61, 9.773, 4.735], [-0.01, 7.112, 4.697], [-3.073, 7.093, 4.703], [1.531, 4.447, 4.703], [-1.535, 4.426, 4.697], [1.541, 0.879, 5.35], [-6.158, 8.885, 5.35], [-4.604, 11.55, 5.425], [-4.626, 6.23, 5.331], [-3.064, 8.86, 5.349], [1.523, 6.235, 5.325], [-1.529, 6.192, 5.325], [3.066, 3.572, 5.349], [0.008, 3.533, 5.331], [-3.117, 3.603, 7.19], [-1.512, 6.153, 7.191], [-4.637, 6.241, 7.2], [0.012, 3.518, 7.202], [-7.689, 11.537, 7.226], [-6.158, 8.884, 7.227], [3.039, 3.607, 7.226], [-3.046, 8.818, 7.227], [-4.599, 11.552, 7.36], [-3.112, 5.406, 7.834], [0.052, 5.255, 7.835], [-1.592, 2.776, 7.841], [-1.466, 7.887, 7.841], [1.564, 2.627, 7.869], [-4.633, 8.029, 7.87], [-0.041, 0.099, 7.898], [-3.01, 10.568, 7.9], [-6.162, 10.649, 7.91], [-1.853, 3.275, 9.67], [-1.162, 7.409, 9.671], [-0.338, 0.659, 9.705], [-2.675, 10.026, 9.709], [-3.313, 5.801, 9.683], [0.293, 4.88, 9.685], [-4.762, 8.294, 9.749], [1.731, 2.382, 9.749], [-6.157, 10.651, 9.803], [0.785, 6.676, 11.075], [-1.517, 5.332, 11.078], [-2.926, 7.78, 11.111], [2.199, 4.231, 11.115], [-0.107, 2.888, 11.118], [-5.242, 6.452, 11.12], [-5.672, 12.489, 11.269], [-4.326, 10.154, 11.276], [-6.603, 8.84, 11.3], [-7.95, 11.174, 11.303], [-3.38, 5.899, 13.223], [0.343, 4.782, 13.224], [-1.992, 3.495, 13.291], [-1.047, 7.186, 13.293], [-0.609, 1.1, 13.276], [-2.43, 9.58, 13.278], [1.723, 2.394, 13.358], [-4.758, 8.289, 13.358], [-3.832, 11.999, 13.374], [-6.136, 10.669, 13.37], [-2.897, 7.729, 15.314], [0.789, 6.673, 15.285], [-5.675, 12.547, 15.353], [-6.593, 8.792, 15.352], [-0.142, 2.953, 15.312], [-4.279, 10.126, 15.353], [-5.207, 6.394, 15.313], [2.169, 4.286, 15.314], [-7.988, 11.21, 15.353], [-1.519, 5.338, 15.286], [-4.748, 8.262, 17.357], [-1.058, 7.201, 17.336], [1.704, 2.422, 17.352], [-3.828, 12.003, 17.36], [-1.987, 3.481, 17.344], [-2.437, 9.589, 17.352], [-3.363, 5.864, 17.333], [-0.607, 1.095, 17.351], [-6.135, 10.67, 17.354], [0.319, 4.816, 17.332], [-2.901, 7.731, 19.371], [0.781, 6.671, 19.376], [-5.671, 12.536, 19.365], [-6.598, 8.804, 19.377], [-0.138, 2.954, 19.376], [-4.284, 10.135, 19.374], [-5.213, 6.394, 19.374], [2.168, 4.282, 19.38], [-7.981, 11.205, 19.367], [-1.52, 5.341, 19.373], [-4.755, 8.271, 21.352], [-1.068, 7.197, 21.395], [1.719, 2.403, 21.367], [-3.829, 12.014, 21.383], [-1.989, 3.488, 21.368], [-2.448, 9.596, 21.423], [-3.376, 5.871, 21.399], [-0.592, 1.078, 21.395], [-6.133, 10.678, 21.396], [0.322, 4.809, 21.453]]}, "structure_relaxed_in_r2scan": {"lattice_angstrom": [[4.615, 2.664, 0.0], [-9.23, 10.658, 0.0], [-1.839, 4.76, 38.194]], "species": ["Ir", "Ir", "Ir", "Ir", "Ir", "Ir", "Ir", "Ir", "Ir", "Ir", "Si", "Ir", "Zr", "Zr", "Zr", "Zr", "Ir", "Zr", "Ir", "Ir", "Si", "Si", "Si", "Si", "Si", "Si", "Si", "Si", "Si", "C", "C", "C", "C", "C", "C", "C", "C", "C", "Si", "Si", "Si", "Si", "Si", "Si", "Si", "Si", "Si", "C", "C", "C", "C", "C", "C", "C", "C", "C", "Si", "Si", "Si", "Si", "Si", "Si", "Si", "Si", "Si", "C", "C", "C", "C", "C", "C", "C", "C", "C", "Si", "Si", "Si", "Si", "Si", "Si", "Si", "Si", "Si", "C", "C", "C", "C", "C", "C", "C", "C", "C", "Si", "Si", "Si", "Si", "Si", "Si", "Si", "Si", "Si", "C", "C", "C", "C", "C", "C", "C", "C", "C", "Si", "Si", "Si", "Si", "Si", "Si", "Si", "Si", "Si", "C", "C", "C", "C", "C", "C", "C", "C", "C", "Si", "Si", "Si", "Si", "Si", "Si", "Si", "Si", "Si", "C", "C", "C", "C", "C", "C", "C", "C", "C", "Si", "Si", "Si", "Si", "Si", "Si", "Si", "Si", "Si", "C", "C", "C", "C", "C", "C", "C", "C", "C", "Si", "Si", "Si", "Si", "Si", "Si", "Si", "Si", "Si", "Ir", "Ir", "Ir", "Ir", "Ir", "Ir", "Ir", "Ir", "Ir", "Ir", "Ir", "Ir", "Zr", "Zr", "Ir", "Ir", "Zr", "Zr", "Zr", "Ir", "Ir", "Ir", "Ir", "Ir", "Ir", "Ir", "Ir", "Ir", "Ir", "Ir", "Zr", "Zr", "Zr", "Zr", "Zr", "Ir", "Ir", "Ir", "Ir", "Ir", "Ir", "Ir", "Ir", "Ir", "Ir", "Ir", "Ir", "Ir", "Ir", "Ir", "Zr", "Zr", "Zr", "Zr", "Zr", "Ir", "Ir", "Ir", "Ir", "Ir"], "cartesian_positions_angstrom": [[-0.14, 6.723, -14.719], [-2.479, 5.384, -14.708], [-5.18, 10.16, -14.742], [-7.525, 8.799, -14.755], [1.248, 4.312, -14.706], [-1.081, 2.947, -14.683], [-3.844, 7.769, -14.685], [-1.52, 9.12, -14.681], [2.643, 1.963, -14.694], [0.28, 0.59, -14.669], [-7.076, 10.715, -13.359], [-0.655, 4.823, -12.791], [-1.908, 7.186, -12.757], [0.758, 2.583, -12.752], [-5.755, 8.393, -12.693], [-2.978, 3.516, -12.663], [-3.38, 9.62, -12.708], [-4.694, 11.939, -12.67], [-4.306, 6.003, -12.558], [3.161, 3.726, -12.504], [-1.352, 4.512, -10.52], [-4.435, 9.754, -10.505], [0.028, 7.201, -10.445], [-7.605, 9.791, -10.469], [1.645, 4.356, -10.432], [3.017, 1.917, -10.394], [-1.542, 9.584, -10.412], [-3.219, 7.006, -10.321], [-0.144, 1.668, -10.323], [-3.004, 3.559, -9.934], [-4.603, 11.577, -9.903], [-6.072, 8.83, -9.932], [-1.524, 6.249, -9.804], [1.538, 0.888, -9.805], [0.06, 3.496, -9.782], [-3.066, 8.793, -9.675], [-4.658, 6.177, -9.556], [3.048, 3.533, -9.509], [-3.039, 3.553, -7.957], [-4.602, 11.557, -7.944], [-6.113, 8.857, -7.953], [-1.523, 6.228, -7.896], [1.55, 0.885, -7.887], [0.034, 3.53, -7.884], [-3.061, 8.848, -7.826], [-4.618, 6.198, -7.754], [3.08, 3.544, -7.724], [-6.129, 10.642, -7.311], [0.032, 5.328, -7.299], [-3.059, 10.663, -7.304], [-3.043, 5.309, -7.25], [-9.197, 10.637, -7.23], [-1.523, 2.685, -7.231], [-4.614, 7.995, -7.211], [1.538, 2.636, -7.193], [-1.537, 7.969, -7.179], [-6.139, 10.65, -5.38], [-4.618, 7.998, -5.335], [-3.067, 10.663, -5.378], [-3.056, 5.316, -5.354], [-1.538, 7.979, -5.32], [-1.532, 2.68, -5.345], [0.018, 5.33, -5.375], [0.021, -0.015, -5.345], [1.535, 2.65, -5.326], [1.554, 0.875, -4.714], [-6.155, 8.884, -4.722], [-4.608, 11.534, -4.727], [-4.604, 6.214, -4.715], [-3.074, 8.888, -4.715], [1.542, 6.214, -4.714], [-1.525, 6.204, -4.712], [3.088, 3.551, -4.722], [0.007, 3.557, -4.713], [1.538, 0.888, -2.831], [-6.153, 8.882, -2.831], [-4.615, 11.546, -2.831], [-4.615, 6.217, -2.831], [-3.077, 8.882, -2.831], [1.538, 6.217, -2.831], [-1.538, 6.217, -2.831], [3.077, 3.553, -2.831], [0.0, 3.553, -2.831], [0.0, 1.776, -2.204], [-7.692, 9.77, -2.204], [-6.153, 12.434, -2.204], [-1.538, 9.77, -2.204], [-4.615, 9.77, -2.204], [0.0, 7.105, -2.204], [-3.077, 7.105, -2.204], [1.538, 4.441, -2.204], [-1.538, 4.441, -2.204], [0.0, 1.776, -0.317], [-7.692, 9.77, -0.317], [-6.153, 12.434, -0.317], [-1.538, 9.77, -0.317], [-4.615, 9.77, -0.317], [0.0, 7.105, -0.317], [-3.077, 7.105, -0.317], [1.538, 4.441, -0.317], [-1.538, 4.441, -0.317], [-6.153, 10.658, 0.307], [-4.615, 7.993, 0.307], [-3.077, 10.658, 0.307], [-3.077, 5.329, 0.307], [-1.538, 7.993, 0.307], [-1.538, 2.664, 0.307], [0.0, 5.329, 0.307], [0.0, 0.0, 0.307], [1.538, 2.664, 0.307], [-6.153, 10.658, 2.2], [-4.615, 7.993, 2.2], [-3.077, 10.658, 2.2], [-3.077, 5.329, 2.2], [-1.538, 7.993, 2.2], [-1.538, 2.664, 2.2], [0.0, 5.329, 2.2], [0.0, 0.0, 2.2], [1.538, 2.664, 2.2], [0.0, 1.776, 2.831], [-7.692, 9.77, 2.831], [-6.153, 12.434, 2.831], [-1.538, 9.77, 2.831], [-4.615, 9.77, 2.831], [0.0, 7.105, 2.831], [-3.077, 7.105, 2.831], [1.538, 4.441, 2.831], [-1.538, 4.441, 2.831], [0.003, 1.768, 4.71], [-7.694, 9.768, 4.727], [-6.148, 12.436, 4.74], [-1.544, 9.776, 4.71], [-4.611, 9.774, 4.74], [-0.01, 7.114, 4.7], [-3.075, 7.094, 4.706], [1.53, 4.448, 4.706], [-1.536, 4.427, 4.7], [1.541, 0.882, 5.35], [-6.158, 8.887, 5.351], [-4.604, 11.553, 5.42], [-4.628, 6.232, 5.328], [-3.064, 8.858, 5.347], [1.521, 6.237, 5.319], [-1.529, 6.192, 5.319], [3.063, 3.575, 5.347], [0.006, 3.533, 5.328], [-3.114, 3.606, 7.188], [-1.511, 6.158, 7.188], [-4.636, 6.244, 7.203], [0.013, 3.521, 7.204], [-7.69, 11.543, 7.235], [-6.155, 8.884, 7.235], [3.036, 3.609, 7.228], [-3.049, 8.817, 7.229], [-4.607, 11.55, 7.364], [-3.109, 5.41, 7.826], [0.054, 5.259, 7.827], [-1.593, 2.782, 7.838], [-1.463, 7.887, 7.837], [1.562, 2.631, 7.873], [-4.633, 8.029, 7.874], [-0.044, 0.104, 7.893], [-3.01, 10.567, 7.892], [-6.17, 10.648, 7.915], [-1.839, 3.253, 9.678], [-1.174, 7.442, 9.677], [-0.324, 0.634, 9.712], [-2.696, 10.059, 9.711], [-3.298, 5.783, 9.686], [0.281, 4.909, 9.687], [-4.755, 8.281, 9.764], [1.722, 2.4, 9.763], [-6.161, 10.654, 9.819], [0.798, 6.677, 11.078], [-1.51, 5.346, 11.082], [-2.92, 7.783, 11.114], [2.201, 4.238, 11.12], [-0.106, 2.905, 11.123], [-5.226, 6.447, 11.132], [-5.673, 12.495, 11.274], [-4.324, 10.156, 11.277], [-6.598, 8.838, 11.296], [-7.952, 11.182, 11.302], [-3.378, 5.901, 13.228], [0.344, 4.784, 13.23], [-1.988, 3.496, 13.321], [-1.044, 7.188, 13.322], [-0.606, 1.098, 13.278], [-2.429, 9.583, 13.278], [1.727, 2.39, 13.36], [-4.759, 8.294, 13.36], [-3.83, 11.999, 13.375], [-6.136, 10.668, 13.364], [-2.894, 7.731, 15.327], [0.791, 6.673, 15.3], [-5.677, 12.544, 15.358], [-6.592, 8.794, 15.353], [-0.14, 2.953, 15.324], [-4.278, 10.125, 15.357], [-5.204, 6.396, 15.325], [2.171, 4.287, 15.327], [-7.986, 11.211, 15.357], [-1.516, 5.342, 15.303], [-4.745, 8.262, 17.383], [-1.057, 7.207, 17.364], [1.708, 2.417, 17.376], [-3.825, 12.001, 17.38], [-1.979, 3.479, 17.368], [-2.433, 9.591, 17.368], [-3.36, 5.866, 17.35], [-0.601, 1.091, 17.364], [-6.131, 10.666, 17.376], [0.324, 4.821, 17.36], [-2.9, 7.736, 19.411], [0.784, 6.672, 19.404], [-5.67, 12.532, 19.399], [-6.598, 8.802, 19.414], [-0.134, 2.956, 19.404], [-4.284, 10.135, 19.411], [-5.215, 6.402, 19.415], [2.17, 4.282, 19.406], [-7.978, 11.198, 19.404], [-1.514, 5.344, 19.399], [-4.754, 8.27, 21.414], [-1.064, 7.212, 21.428], [1.728, 2.39, 21.398], [-3.834, 12.009, 21.438], [-1.984, 3.488, 21.392], [-2.454, 9.605, 21.463], [-3.366, 5.879, 21.436], [-0.588, 1.069, 21.42], [-6.134, 10.669, 21.44], [0.329, 4.811, 21.487]]}}, {"contact_face": "(110)", "contact_strains_percent": [3.7, -4.7], "area_angstrom2": 65.6, "formula": "C64Ir41Si73Zr12", "electron_barrier_eV": 1.47, "hole_barrier_eV": 1.44, "interface_energy_J_per_m2": 1.51, "rough_electron_barrier_at_the_opposite_face_eV": 0.74, "k_mesh": [6, 2, 1], "largest_force_eV_per_angstrom": 0.066, "relaxation_settled": true, "thickest_mixed_layer_angstrom": 0.7, "contact_atoms": 53, "contact_atoms_over_3.6_angstrom_from_the_semiconductors": 29, "structure_from_the_learned_potential": {"lattice_angstrom": [[4.615, 2.664, 0.0], [-6.153, 10.658, 0.0], [2.501, -5.347, 34.607]], "species": ["Ir", "Ir", "Ir", "Ir", "Ir", "Ir", "Zr", "Zr", "Zr", "Ir", "Ir", "Ir", "Si", "Ir", "Ir", "Ir", "Ir", "Ir", "Si", "Si", "Si", "Si", "Si", "Si", "Si", "Si", "C", "C", "C", "C", "C", "C", "C", "C", "Si", "Si", "Si", "Si", "Si", "Si", "Si", "Si", "C", "C", "C", "C", "C", "C", "C", "C", "Si", "Si", "Si", "Si", "Si", "Si", "Si", "Si", "C", "C", "C", "C", "C", "C", "C", "C", "Si", "Si", "Si", "Si", "Si", "Si", "Si", "Si", "C", "C", "C", "C", "C", "C", "C", "C", "Si", "Si", "Si", "Si", "Si", "Si", "Si", "Si", "C", "C", "C", "C", "C", "C", "C", "C", "Si", "Si", "Si", "Si", "Si", "Si", "Si", "Si", "C", "C", "C", "C", "C", "C", "C", "C", "Si", "Si", "Si", "Si", "Si", "Si", "Si", "Si", "C", "C", "C", "C", "C", "C", "C", "C", "Si", "Si", "Si", "Si", "Si", "Si", "Si", "Si", "C", "C", "C", "C", "C", "C", "C", "C", "Si", "Si", "Si", "Si", "Si", "Si", "Si", "Si", "Ir", "Ir", "Ir", "Ir", "Ir", "Ir", "Ir", "Zr", "Ir", "Ir", "Zr", "Zr", "Ir", "Ir", "Ir", "Ir", "Ir", "Ir", "Ir", "Ir", "Ir", "Zr", "Zr", "Zr", "Ir", "Ir", "Ir", "Ir", "Ir", "Ir", "Ir", "Ir", "Ir", "Zr", "Zr", "Zr"], "cartesian_positions_angstrom": [[-3.527, 9.819, -15.066], [0.792, 7.559, -15.019], [0.582, 2.695, -15.08], [2.897, 4.057, -14.939], [-1.195, 11.14, -14.927], [-1.504, 6.234, -14.818], [0.715, 5.067, -13.622], [-1.408, 8.743, -13.616], [2.772, 1.609, -13.669], [0.482, 0.282, -13.641], [-3.719, 7.386, -13.378], [-1.619, 3.751, -13.395], [1.099, 7.74, -12.684], [-3.523, 9.864, -12.356], [0.625, 2.681, -12.362], [2.971, 3.913, -12.162], [-1.288, 11.283, -12.152], [-1.459, 6.258, -12.076], [-3.127, 12.408, -10.546], [-1.527, 4.409, -10.435], [-3.103, 7.137, -10.446], [0.027, 7.124, -10.379], [1.496, 4.43, -10.391], [-1.568, 9.743, -10.386], [0.004, 1.77, -10.308], [-4.622, 9.783, -10.304], [-0.024, 3.565, -9.726], [1.542, 6.213, -9.787], [-0.002, 8.891, -9.787], [3.057, 3.521, -9.776], [-1.552, 6.215, -9.763], [-1.577, 11.551, -9.774], [-3.081, 8.86, -9.729], [-4.62, 11.548, -9.731], [1.543, 6.22, -7.878], [0.004, 8.886, -7.878], [-1.536, 6.22, -7.879], [3.069, 3.546, -7.877], [-0.006, 3.561, -7.84], [-1.549, 11.545, -7.876], [-3.075, 8.874, -7.841], [1.544, 0.894, -7.849], [0.001, 5.34, -7.254], [3.072, 5.324, -7.256], [-1.529, 7.991, -7.256], [-3.072, 5.333, -7.266], [4.612, 2.664, -7.262], [-0.007, 10.659, -7.256], [1.536, 2.67, -7.245], [-3.074, 10.656, -7.245], [-4.617, 7.993, -5.349], [-3.074, 10.658, -5.344], [-3.074, 5.331, -5.354], [-1.533, 7.992, -5.349], [-1.54, 2.663, -5.35], [0.001, 5.335, -5.348], [-0.001, -0.0, -5.351], [1.54, 2.667, -5.344], [-1.538, 11.547, -4.722], [1.538, 0.888, -4.725], [0.002, 8.881, -4.726], [-3.075, 8.879, -4.726], [1.54, 6.22, -4.726], [-1.538, 6.217, -4.724], [3.078, 3.553, -4.722], [-0.002, 3.555, -4.726], [-1.538, 11.546, -2.831], [1.538, 0.888, -2.831], [0.0, 8.882, -2.831], [-3.077, 8.882, -2.831], [1.538, 6.217, -2.831], [-1.538, 6.217, -2.831], [3.077, 3.553, -2.831], [0.0, 3.553, -2.831], [-3.077, 12.434, -2.204], [0.0, 1.776, -2.204], [-1.538, 9.77, -2.204], [-4.615, 9.77, -2.204], [0.0, 7.105, -2.204], [-3.077, 7.105, -2.204], [1.538, 4.441, -2.204], [-1.538, 4.441, -2.204], [-3.077, 12.434, -0.317], [0.0, 1.776, -0.317], [-1.538, 9.77, -0.317], [-4.615, 9.77, -0.317], [0.0, 7.105, -0.317], [-3.077, 7.105, -0.317], [1.538, 4.441, -0.317], [-1.538, 4.441, -0.317], [-4.615, 7.993, 0.307], [-3.077, 10.658, 0.307], [-3.077, 5.329, 0.307], [-1.538, 7.993, 0.307], [-1.538, 2.664, 0.307], [0.0, 5.329, 0.307], [0.0, 0.0, 0.307], [1.538, 2.664, 0.307], [-4.615, 7.993, 2.2], [-3.077, 10.658, 2.2], [-3.077, 5.329, 2.2], [-1.538, 7.993, 2.2], [-1.538, 2.664, 2.2], [0.0, 5.329, 2.2], [0.0, 0.0, 2.2], [1.538, 2.664, 2.2], [-3.077, 12.434, 2.831], [0.0, 1.776, 2.831], [-1.538, 9.77, 2.831], [-4.615, 9.77, 2.831], [0.0, 7.105, 2.831], [-3.077, 7.105, 2.831], [1.538, 4.441, 2.831], [-1.538, 4.441, 2.831], [-3.083, 12.432, 4.721], [0.005, 1.773, 4.728], [-1.536, 9.76, 4.707], [-4.625, 9.781, 4.729], [0.008, 7.092, 4.719], [-3.084, 7.114, 4.703], [1.543, 4.438, 4.723], [-1.537, 4.433, 4.711], [-1.555, 11.526, 5.332], [1.544, 0.902, 5.4], [0.014, 8.868, 5.333], [-3.083, 8.9, 5.337], [1.558, 6.211, 5.378], [-1.559, 6.211, 5.312], [3.078, 3.552, 5.354], [0.003, 3.548, 5.348], [-1.58, 6.221, 7.177], [-1.561, 11.5, 7.212], [0.022, 8.858, 7.216], [-3.085, 8.915, 7.223], [0.012, 3.564, 7.235], [3.093, 3.548, 7.246], [1.57, 6.198, 7.289], [1.543, 0.92, 7.33], [-0.036, 5.346, 7.755], [-1.551, 8.01, 7.744], [-4.598, 7.969, 7.765], [-1.542, 13.274, 7.789], [-1.466, 2.632, 7.928], [1.544, 2.753, 7.943], [1.534, 7.971, 7.956], [-3.097, 10.652, 8.003], [-0.317, 5.722, 9.53], [-1.368, 12.855, 9.577], [-1.396, 7.779, 9.573], [-4.661, 8.202, 9.601], [-1.192, 2.486, 9.848], [1.552, 3.129, 9.877], [1.392, 7.768, 9.939], [-3.326, 10.594, 10.062], [0.728, 1.205, 11.038], [1.347, 5.412, 11.052], [-0.37, 9.174, 11.126], [-2.937, 8.352, 11.175], [-1.17, 4.44, 11.228], [3.205, 2.088, 11.246], [-0.856, 6.871, 12.59], [-5.266, 9.166, 12.616], [-2.952, 10.501, 12.68], [1.104, 3.342, 12.702], [-3.147, 5.55, 12.768], [3.435, 4.63, 12.804], [-3.082, 8.043, 13.988], [-0.775, 9.372, 13.98], [3.342, 2.22, 14.058], [1.043, 0.892, 14.057], [1.274, 5.765, 14.055], [-1.02, 4.447, 14.076], [-5.251, 9.107, 15.4], [-1.151, 2.01, 15.499], [-3.21, 5.577, 15.458], [-2.945, 10.441, 15.462], [1.158, 3.339, 15.455], [-0.908, 6.928, 15.377], [-0.774, 9.356, 16.847], [3.336, 2.23, 16.831], [1.282, 5.781, 16.852], [-3.082, 8.01, 16.824], [1.023, 0.895, 16.865], [-1.027, 4.459, 16.835], [-2.963, 10.462, 18.254], [1.155, 3.328, 18.257], [-0.904, 6.899, 18.183], [-5.267, 9.13, 18.256], [-1.157, 2.009, 18.291], [-3.225, 5.555, 18.229]]}, "structure_relaxed_in_r2scan": {"lattice_angstrom": [[4.615, 2.664, 0.0], [-6.153, 10.658, 0.0], [2.542, -5.313, 34.628]], "species": ["Ir", "Ir", "Ir", "Ir", "Ir", "Ir", "Zr", "Zr", "Zr", "Ir", "Ir", "Ir", "Si", "Ir", "Ir", "Ir", "Ir", "Ir", "Si", "Si", "Si", "Si", "Si", "Si", "Si", "Si", "C", "C", "C", "C", "C", "C", "C", "C", "Si", "Si", "Si", "Si", "Si", "Si", "Si", "Si", "C", "C", "C", "C", "C", "C", "C", "C", "Si", "Si", "Si", "Si", "Si", "Si", "Si", "Si", "C", "C", "C", "C", "C", "C", "C", "C", "Si", "Si", "Si", "Si", "Si", "Si", "Si", "Si", "C", "C", "C", "C", "C", "C", "C", "C", "Si", "Si", "Si", "Si", "Si", "Si", "Si", "Si", "C", "C", "C", "C", "C", "C", "C", "C", "Si", "Si", "Si", "Si", "Si", "Si", "Si", "Si", "C", "C", "C", "C", "C", "C", "C", "C", "Si", "Si", "Si", "Si", "Si", "Si", "Si", "Si", "C", "C", "C", "C", "C", "C", "C", "C", "Si", "Si", "Si", "Si", "Si", "Si", "Si", "Si", "C", "C", "C", "C", "C", "C", "C", "C", "Si", "Si", "Si", "Si", "Si", "Si", "Si", "Si", "Ir", "Ir", "Ir", "Ir", "Ir", "Ir", "Ir", "Zr", "Ir", "Ir", "Zr", "Zr", "Ir", "Ir", "Ir", "Ir", "Ir", "Ir", "Ir", "Ir", "Ir", "Zr", "Zr", "Zr", "Ir", "Ir", "Ir", "Ir", "Ir", "Ir", "Ir", "Ir", "Ir", "Zr", "Zr", "Zr"], "cartesian_positions_angstrom": [[-3.581, 9.786, -15.098], [0.735, 7.525, -15.062], [0.523, 2.679, -15.113], [2.835, 4.019, -15.004], [-1.26, 11.107, -14.985], [-1.56, 6.203, -14.861], [0.662, 5.062, -13.669], [-1.441, 8.698, -13.669], [2.705, 1.575, -13.724], [0.414, 0.245, -13.676], [-3.773, 7.397, -13.4], [-1.629, 3.694, -13.439], [1.151, 7.763, -12.781], [-3.601, 9.868, -12.392], [0.59, 2.612, -12.395], [2.876, 3.905, -12.237], [-1.352, 11.219, -12.212], [-1.486, 6.234, -12.052], [-3.114, 12.415, -10.519], [-1.516, 4.422, -10.43], [-3.089, 7.137, -10.446], [0.026, 7.119, -10.396], [1.523, 4.431, -10.394], [-1.554, 9.757, -10.391], [0.019, 1.779, -10.322], [-4.607, 9.79, -10.317], [-0.012, 3.574, -9.727], [1.552, 6.22, -9.791], [0.009, 8.89, -9.793], [3.085, 3.53, -9.764], [-1.545, 6.219, -9.753], [-1.554, 11.563, -9.764], [-3.067, 8.862, -9.732], [-4.612, 11.55, -9.716], [1.549, 6.223, -7.886], [0.011, 8.888, -7.887], [-1.533, 6.222, -7.874], [3.084, 3.551, -7.868], [0.001, 3.567, -7.847], [-1.537, 11.552, -7.869], [-3.065, 8.876, -7.849], [1.552, 0.897, -7.847], [0.008, 5.344, -7.249], [3.08, 5.33, -7.25], [-1.522, 7.994, -7.25], [-3.068, 5.334, -7.258], [4.621, 2.668, -7.243], [0.002, 10.66, -7.251], [1.544, 2.676, -7.239], [-3.065, 10.658, -7.24], [-4.613, 7.994, -5.351], [-3.07, 10.659, -5.345], [-3.072, 5.332, -5.356], [-1.53, 7.994, -5.351], [-1.537, 2.666, -5.351], [0.004, 5.337, -5.35], [0.002, 0.001, -5.347], [1.542, 2.67, -5.345], [-1.534, 11.548, -4.719], [1.542, 0.89, -4.723], [0.005, 8.883, -4.723], [-3.072, 8.881, -4.724], [1.542, 6.221, -4.723], [-1.536, 6.219, -4.723], [3.08, 3.556, -4.719], [0.001, 3.557, -4.724], [-1.538, 11.546, -2.831], [1.538, 0.888, -2.831], [0.0, 8.882, -2.831], [-3.077, 8.882, -2.831], [1.538, 6.217, -2.831], [-1.538, 6.217, -2.831], [3.077, 3.553, -2.831], [0.0, 3.553, -2.831], [-3.077, 12.434, -2.204], [0.0, 1.776, -2.204], [-1.538, 9.77, -2.204], [-4.615, 9.77, -2.204], [0.0, 7.105, -2.204], [-3.077, 7.105, -2.204], [1.538, 4.441, -2.204], [-1.538, 4.441, -2.204], [-3.077, 12.434, -0.317], [0.0, 1.776, -0.317], [-1.538, 9.77, -0.317], [-4.615, 9.77, -0.317], [0.0, 7.105, -0.317], [-3.077, 7.105, -0.317], [1.538, 4.441, -0.317], [-1.538, 4.441, -0.317], [-4.615, 7.993, 0.307], [-3.077, 10.658, 0.307], [-3.077, 5.329, 0.307], [-1.538, 7.993, 0.307], [-1.538, 2.664, 0.307], [0.0, 5.329, 0.307], [0.0, 0.0, 0.307], [1.538, 2.664, 0.307], [-4.615, 7.993, 2.2], [-3.077, 10.658, 2.2], [-3.077, 5.329, 2.2], [-1.538, 7.993, 2.2], [-1.538, 2.664, 2.2], [0.0, 5.329, 2.2], [0.0, 0.0, 2.2], [1.538, 2.664, 2.2], [-3.077, 12.434, 2.831], [0.0, 1.776, 2.831], [-1.538, 9.77, 2.831], [-4.615, 9.77, 2.831], [0.0, 7.105, 2.831], [-3.077, 7.105, 2.831], [1.538, 4.441, 2.831], [-1.538, 4.441, 2.831], [-3.08, 12.433, 4.724], [0.006, 1.775, 4.73], [-1.537, 9.761, 4.712], [-4.621, 9.78, 4.733], [0.007, 7.095, 4.727], [-3.085, 7.113, 4.709], [1.545, 4.437, 4.728], [-1.537, 4.432, 4.715], [-1.552, 11.527, 5.33], [1.546, 0.903, 5.39], [0.012, 8.87, 5.335], [-3.082, 8.898, 5.335], [1.559, 6.21, 5.375], [-1.561, 6.21, 5.31], [3.082, 3.553, 5.351], [0.002, 3.547, 5.343], [-1.578, 6.217, 7.179], [-1.552, 11.507, 7.213], [0.016, 8.861, 7.224], [-3.085, 8.912, 7.227], [0.012, 3.559, 7.233], [3.1, 3.547, 7.246], [1.568, 6.197, 7.29], [1.548, 0.916, 7.319], [-0.035, 5.341, 7.75], [-1.553, 8.003, 7.75], [-4.595, 7.972, 7.776], [-1.533, 13.276, 7.789], [-1.466, 2.629, 7.936], [1.549, 2.75, 7.928], [1.529, 7.969, 7.956], [-3.09, 10.656, 7.994], [-0.299, 5.692, 9.53], [-1.352, 12.879, 9.589], [-1.422, 7.767, 9.578], [-4.662, 8.212, 9.616], [-1.191, 2.493, 9.862], [1.573, 3.122, 9.846], [1.331, 7.765, 9.93], [-3.355, 10.608, 10.044], [0.736, 1.252, 11.034], [1.359, 5.423, 11.066], [-0.383, 9.161, 11.108], [-2.946, 8.362, 11.184], [-1.168, 4.453, 11.232], [3.216, 2.127, 11.232], [-0.844, 6.872, 12.612], [-5.289, 9.161, 12.635], [-3.0, 10.534, 12.644], [1.102, 3.372, 12.694], [-3.14, 5.57, 12.75], [3.44, 4.645, 12.806], [-3.09, 8.05, 14.008], [-0.787, 9.383, 13.949], [3.332, 2.243, 14.059], [1.018, 0.903, 14.042], [1.274, 5.79, 14.072], [-1.016, 4.453, 14.08], [-5.264, 9.12, 15.413], [-1.16, 2.02, 15.503], [-3.22, 5.594, 15.442], [-2.957, 10.453, 15.424], [1.149, 3.345, 15.43], [-0.907, 6.932, 15.369], [-0.782, 9.363, 16.829], [3.32, 2.234, 16.798], [1.276, 5.795, 16.846], [-3.089, 8.027, 16.799], [1.017, 0.908, 16.857], [-1.029, 4.464, 16.827], [-2.969, 10.479, 18.243], [1.154, 3.34, 18.251], [-0.914, 6.911, 18.182], [-5.27, 9.138, 18.22], [-1.157, 2.014, 18.26], [-3.228, 5.571, 18.196]]}}], "notes_on_the_results": {"notes": ["the search could add or remove atoms at the chemical potentials given, as if from a reservoir, and the interface energy includes what that gained; had the two crystals been their only source, with pure elements left over, the same cells would give 1.87 J/m², or less if those elements reacted in turn"]}, "run_times": ["structure search with the learned potential PET-MAD, 3 runs (74 to 233 atoms): 368 to 1,046 s each on 16 vCPUs (AMD EPYC, Intel Xeon).", "r²SCAN relaxation in our DFT code, 2 runs (190 to 233 atoms): 376 to 642 s each on 16 vCPUs (AMD EPYC).", "r²SCAN single point in our DFT code (233 atoms): 1,482 s on 16 vCPUs (AMD EPYC).", "r²SCAN single point in our DFT code (190 atoms): 169 s on 16 vCPUs (Intel Xeon)."]}